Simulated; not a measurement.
{"formula": "Cr3Cl5F", "space_group": "Cmmm", "property": "effective masses", "method": {"name": "r²SCAN+U+rVV10 without spin–orbit coupling or phonons, as the bare bands' conductivity masses, averaged over each edge's carriers at 300 K", "program": "The DFT code and BoltzTraP2 26.3.1"}, "notes": ["A carrier's mass is the harmonic mean over directions.", "The distance to the next band is the least at one k-point, among the states within 0.1 eV of the edge.", "The moments are held in their order, which a real crystal may have lost at 300 K. Another order, even of nearly the same energy, can halve or double a heavy mass.", "Values are capped at 50 mₑ. A heavier mass is only rough, and the interpolation's noise can make it far too light.", "These masses can depend strongly on the U, and with the same U two codes differed by a quarter in one of our tests. Real carriers in such a crystal may hop as small polarons, which are left out.", "The remaining notes are on the crystal's structure and ground state.", "In our tests on five chlorides and bromides, the gap in r²SCAN with a U was up to 1.5 eV too narrow. We have tested no fluoride, whose gap may be several eV too narrow.", "r²SCAN+U+rVV10 can choose the wrong magnetic order, or give one to a crystal that really has none."], "caution": "Some of these results are doubtful; see the notes after them.", "values": {"electron_mass_mₑ": 4.7, "electron_masses_by_direction_mₑ": {"along c": 1.6, "along a": "over 50", "along b": "over 50"}, "electron_density_of_states_mass_mₑ": 13, "effective_density_of_conduction_states_at_300_K_per_cm3": 1.2e+21, "distance_to_the_next_conduction_band_of_its_spin_eV": 0.0, "hole_mass_mₑ": 12, "hole_masses_by_direction_mₑ": {"along b": 5.5, "along a": 25, "along c": 37}, "hole_density_of_states_mass_mₑ": 12, "effective_density_of_valence_states_at_300_K_per_cm3": 1e+21, "distance_to_the_next_valence_band_of_its_spin_eV": 0.0}, "structure": {"cell": {"a": 9.08, "b": 25.049, "c": 3.394}, "sites": [["Cr", "2a", 0, 0, 0], ["Cr", "2c", 0.5, 0, 0.5], ["Cr", "4i", 0, 0.3533, 0], ["Cr", "4j", 0, 0.1745, 0.5], ["Cl", "4g", 0.3167, 0, 0], ["Cl", "4j", 0, 0.0653, 0.5], ["Cl", "4j", 0, 0.2865, 0.5], ["Cl", "8p", 0.1836, 0.1725, 0], ["F", "4j", 0, 0.4006, 0.5]], "relaxed_in": "r²SCAN+U+rVV10 (U = 1 eV on Cr)", "starting_structure": "a guess, made by putting other elements into another crystal's structure, and relaxing or resizing it with learned potentials"}, "ground_state": {"method": "r²SCAN+U+rVV10", "program": "dft", "energy_above_hull_meV_per_atom": 54, "magnetic_order": "antiferromagnetic", "kind_of_order_is_decided_in_this_method": false}, "notes_on_the_results": {"notes": ["Electrons: 1.58 mₑ along c, 180 along a and 4500 along b, with a harmonic mean of 4.70. Their density-of-states mass, with all bands and valleys, is 13.4 mₑ. At the edge's own wavevector, the next band of its spin lies 0.01 eV higher. Among the states within 0.1 eV of the edge, that vertical distance falls to zero.", "The gap of these bands, 1.76 eV, is well under HSE06's, 3.34, but HSE06 can overstate the gaps of such compounds, so either may be the nearer.", "The magnetic cell is twice as large as the crystal's primitive cell. That folds the bands, so the next band can be the same one, brought from another wavevector.", "The remaining notes are on the crystal's structure and ground state.", "The lowest calculated mixture of competing phases rests on the fitted energy of Cr, with which that metal's compounds are usually off by 0.1 eV for each of its atoms, and seldom by over 0.3. Alloys and other metal-rich compounds of Cr are left out in r²SCAN+U+rVV10, and one of them might lower the mixture.", "In its magnetic order, a distortion shifts atoms by up to 0.02 Å, which is averaged out in the structure that is given."], "on_the_method": {"known_error": "We have no test on magnets or on bands as narrow as its electrons' and holes', whose masses depend strongly on the functional and the U, and whose real carriers often hop as small polarons."}}, "run_times": {"this_property": ["r²SCAN+U+rVV10 single point with band energies, 8 runs (36 atoms, 48 k-points, spin-polarised): from 41 s (bands at 1 k-point) to 6.5 min (bands at 160 k-points) on 16 vCPUs (AMD EPYC), summing to 32 min.", "BoltzTraP2, band interpolation and Boltzmann transport (36 atoms, 24 bands, 143 irreducible k-points): 5 s on 4 vCPUs (AMD EPYC).", "Together these used 8.5 vCPU-hours."]}}